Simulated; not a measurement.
{"formula": "Sr3AuIn3", "space_group": "C2/m", "property": "orbital make-up of the electronic states", "method": {"name": "r²SCAN, with Löwdin's projections of the states", "program": "our DFT code", "known_error": "In our tests on 61 crystals, our DFT code and VASP agreed within 0.05 eV on a centre and 1 point on a share nine times in ten, but another choice of orbitals often changes a share by 10 to 60% of itself, and typically moves a centre by 0.1 eV, or by 0.3 for an early metal's d and 0.7 for a metal's p."}, "notes": ["Our DFT code projects the states on free atoms' orbitals, made orthogonal by Löwdin's method, and our own script averages over energy, so counts and shares are approximate.", "A shell's centre is the mean energy of the middle 80% of its filled states, over all its element's atoms, and its marks are the means around their 10% and 90% points. Its count includes its share of the bonds, so a formally empty shell has one too.", "Energies are from the Fermi level, and states are counted down to −12 eV, or −17 for In 5s and In 5p. A shell may have gaps between its marks, so its centre is a mean and needn't be a level. Weight in a distant band can pull a mark far out, and the centre too.", "Densities of states are of both spins, and are converged to about 5%, except beside narrow peaks and in dips. Those at the Fermi level are averaged over about 0.1 eV, so beside a steep edge they take in its tail.", "The rest of the states lies in shells that aren't named, such as most elements' outer s, or in no orbital, as between the atoms. Most metals' empty p shells aren't projected on, so their neighbours' counts and shares take in part of that weight.", "The empty d shell of Sr is projected on for the shares, and not for the counts.", "The d shell of Sr is wide enough to take in part of the neighbours' states, so its weight at the Fermi level can be too high.", "These states are calculated without spin–orbit coupling, which would split Au 5d and In 5p."], "values": {"filled_shells": {"Au 5d": {"electrons_per_atom": 9.7, "centre_eV": -4.7, "lower_mark_eV": -5.4, "upper_mark_eV": -4.1}, "In 5s": {"electrons_per_atom": 1.5, "centre_eV": -5.17, "lower_mark_eV": -7.2, "upper_mark_eV": -2.1}, "In 5p": {"electrons_per_atom": 2.7, "centre_eV": -1.6, "lower_mark_eV": -5.0, "upper_mark_eV": -0.2}}, "states_at_the_fermi_level_per_eV_per_atom": 0.62, "mean_states_per_eV_per_atom_in_ranges_from_the_fermi_level": {"−1.5 to 0 eV": 0.61, "−0.3 to 0 eV": 0.67, "0 to 0.3 eV": 0.45, "0 to 1.5 eV": 0.58}, "shares_at_the_fermi_level_percent": {"In 5p": 54, "Sr 4d": 34, "In 5s": 3, "Au 5d": 2, "the rest": 7}, "states_at_the_fermi_level_per_eV_per_atom_of_its_element": {"Sr 4d": 0.49, "Au 5d": 0.1, "In 5s": 0.039, "In 5p": 0.79}}, "structure": {"cell": {"a": 12.518, "b": 4.322, "c": 17.126, "beta": 105.59}, "sites": [["Sr", "4i", 0.0071, 0, 0.3853], ["Sr", "4i", 0.1195, 0, 0.9234], ["Sr", "4i", 0.2327, 0, 0.2369], ["Au", "4i", 0.3015, 0, 0.6283], ["In", "4i", 0.3206, 0, 0.4613], ["In", "4i", 0.3991, 0, 0.9225], ["In", "4i", 0.4872, 0, 0.7712]], "relaxed_in": "r²SCAN", "starting_structure": "a calculated one from the Alexandria database"}, "ground_state": {"method": "r²SCAN", "program": "our DFT code", "energy_above_hull_meV_per_atom": 54, "magnetic_order": "none"}, "notes_on_the_results": {"notes": ["Within 1.5 eV of the Fermi level the density of states, per eV and atom and averaged over about 0.1 eV, is highest (0.79) at +1.25 eV. Within 1.5 eV of the Fermi level it is lowest (0.42) at the lower end of that range."]}, "run_times": {"this_property": ["Our DFT code, r²SCAN single point with density of states, 2 runs (14 atoms, 9×9×9 k-mesh, 16×16×16 k-mesh for the density of states): 4.8 min each on 16 vCPUs (AMD EPYC).", "Of these, the runs added for the analysis of the shells (methods run: r²SCAN) used 77 vCPU-minutes.", "Of these, the runs added for the analysis of the Fermi level (methods run: r²SCAN) used 77 vCPU-minutes.", "A calculation may also rest on runs that weren't added for it."]}}